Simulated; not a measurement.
{"subject": "Diffusion of F in place of O, with one O vacancy, at charge +3, along the (101) twin boundary of HfO2 (monoclinic)", "series": ["Vacancies, alone or with a guest, diffusing along the (101) twin boundary of HfO2 (monoclinic), in which the moving element or its charge changes", "Diffusion of F in place of O, with one O vacancy, at charge +3, along grain boundaries of HfO2 (monoclinic), in which the boundary changes"], "method": "Plane-wave PAW r²SCAN, at a cutoff of 570 eV, with no spin–orbit coupling, zero-point energy, tunnelling or entropy. The periodic cell has 240 sites and one defect, 9.5 Å from its images. Its size is fixed, as are the atoms at its second boundary, 16.9 Å away. The perfect crystal's cell has 240 sites, and meshes that are about as dense. A learned potential proposed the defect's forms and the hops between them, some of several atoms at once, within about 4.5 Å of the boundary. An optimiser of ours then relaxed on r²SCAN's forces the forms that might be lowest, and the forms and saddles of the lowest routes, aiming at 0.03 eV/Å, on 2 k-points and with a Gaussian smearing of 0.01 eV. Those runs had no spin. For some lesser hop it found only a path that stays under the route's top, and no saddle. Hops in which atoms pass from site to site in a ring round the cell were left out. Each relaxed hop was traced from end to end, in steps that move no atom by more than about 0.7 Å, so a short one may have no points but its ends and its top. No frequencies were calculated. Each energy is a single point on 2 k-points, with a search for lower electronic states, extrapolated from a smearing of 0.01 eV. In the hybrids that search is the program's lighter one. The other methods are such single points on r²SCAN's deciding structures, on 2 k-points, scaled to their own volume of HfO2: HSE06 (510 eV, lengths × 1), DD-PBE0 (510 eV, lengths × 1.001) and PBEsol (510 eV, lengths × 0.9974). Lengths, charges and moments are r²SCAN's. DD-PBE0 is a dielectric-dependent hybrid, whose share of exact exchange, 0.22, is one over r²SCAN's electronic permittivity of the host. The cell's charge is fixed, on a uniform background, with no correction for its images. Levels are means over the k-points, counted from the perfect crystal's valence edge. One with little share near the defect is the host's. The cell's charge bends the bands, and so shifts them by tenths of an eV or more. A route is a chain of hops that carries F on without end, at least partly along the named direction, and its migration barrier is its highest point over that defect's lowest form. A guest and its vacancy or extra atom travel together, within about half the cell's width, so routes on which they part are left out. Of the host's atoms only O was sent from site to site, so forms and routes with antisites weren't sought, though any that turned up count. They could raise or lower the barrier. Each migration barrier counts from the lowest state in its own cell, so where the boundary binds the mover it can have a higher one than the crystal and still carry more.", "known_errors": "In random cases with a gap, a second search, twice as hard and on another potential, changed the easiest direction's value by 0.14 eV on average (10% of the mean value), and by over 0.1 eV in 2 of 12, and the other direction's by 0.05 eV on average (3% of the mean value), and by over 0.1 eV in 1 of 10. In tests, mostly of metals' grain boundaries, a new search in a cell of about twice the area changed the easiest direction's value by 0.15 eV on average (8% of the mean value), and by over 0.1 eV in 7 of 12, and the other direction's by 0.13 eV on average (6% of the mean value), and by over 0.1 eV in 3 of 11. One ordered boundary or interface at 0 K isn't a real one, which is more disordered and has many routes.", "lab_check": "This sort missed its lab check, of migration barriers in oxides. The mean error of r²SCAN was 2.69 eV for 6 measured activation energies, none in HfO₂ (75% of their size, with all of ours too low). Differences between movers in one oxide were off by 2.33 eV, or 166% of their measured size. A measured one can include the cost of forming the defect, which a migration barrier doesn't.", "clean_boundary": {"method": "r²SCAN", "crystal": "monoclinic", "disorientation_deg": 180.0, "energy_J_m2": 0.624, "excess_volume_A": 0.1, "roomiest_hole_radius_A": 2.08, "roomiest_hole_radius_in_the_bulk_A": 2.03, "repeat_in_coincidence_cells": 1, "found_by": "A search of 1,187 trials on interatomic potentials, ranked by the learned PET-MAD, varied the grains' slide, the boundary's number of atoms and its repeat, at the crystal's composition. r²SCAN relaxed the lowest candidates, and this is the lowest of those that ended soundly, or the simplest that ties with it."}, "gap_of_the_perfect_crystal_eV": {"r²SCAN": 4.59, "HSE06": 5.68, "DD-PBE0": 6.15, "PBEsol": 4.0}, "in_the_perfect_crystal": [{"defect": "F in place of O, with one O vacancy", "searched": {"PET-MAD": {"starts": 105, "forms": 80, "paths": 368}, "r²SCAN": {"forms": 20, "paths": 5, "further_tops_looked_at": 1}}, "forms": [{"form": "A", "F": {"neighbours_A": {"Hf": [2.16, 2.18, 2.26], "O": [2.48, 2.52, 2.66]}, "next_atom_beyond_those_A": 2.72, "Voronoi_volume_A3": 13.1, "from_the_nearest_O_site_A": 0.09, "Bader_charge_e": -0.8}, "emptiest_O_site_before_it_was_emptied": {"neighbours_A": {"Hf": [2.04, 2.05, 2.14]}, "next_atom_beyond_those_A": 2.53, "Voronoi_volume_A3": 13.2}, "nearest_atom_to_that_site_now_A": 2.16, "F_to_that_A": 4.01, "levels": {"r²SCAN": {"highest_filled": {"eV": 0.0, "share_near_the_defect": 0.03}, "lowest_empty": {"eV": 4.01, "share_near_the_defect": 0.83}}, "HSE06": {"highest_filled": {"eV": 0.01, "share_near_the_defect": 0.03}, "lowest_empty": {"eV": 5.07, "share_near_the_defect": 0.84}}}, "over_the_lowest_form_eV": {"r²SCAN": 0.0}}, {"form": "B", "F": {"neighbours_A": {"Hf": [2.15, 2.18, 2.27], "O": [2.49, 2.54, 2.66]}, "next_atom_beyond_those_A": 2.74, "Voronoi_volume_A3": 13.4, "from_the_nearest_O_site_A": 0.1, "Bader_charge_e": -0.8}, "emptiest_O_site_before_it_was_emptied": {"neighbours_A": {"Hf": [2.04, 2.05, 2.14]}, "next_atom_beyond_those_A": 2.53, "Voronoi_volume_A3": 13.2}, "nearest_atom_to_that_site_now_A": 2.16, "F_to_that_A": 6.71, "levels": {"r²SCAN": {"highest_filled": {"eV": 0.0, "share_near_the_defect": 0.04}, "lowest_empty": {"eV": 3.99, "share_near_the_defect": 0.83}}, "HSE06": {"highest_filled": {"eV": 0.01, "share_near_the_defect": 0.04}, "lowest_empty": {"eV": 5.05, "share_near_the_defect": 0.83}}}, "over_the_lowest_form_eV": {"r²SCAN": 0.04}}, {"form": "C", "F": {"neighbours_A": {"Hf": [2.16, 2.19, 2.27], "O": [2.49, 2.54, 2.68]}, "next_atom_beyond_those_A": 2.73, "Voronoi_volume_A3": 13.3, "from_the_nearest_O_site_A": 0.08, "Bader_charge_e": -0.8}, "emptiest_O_site_before_it_was_emptied": {"neighbours_A": {"Hf": [2.04, 2.05, 2.14]}, "next_atom_beyond_those_A": 2.53, "Voronoi_volume_A3": 13.2}, "nearest_atom_to_that_site_now_A": 2.17, "F_to_that_A": 3.98, "levels": {"r²SCAN": {"highest_filled": {"eV": -0.01, "share_near_the_defect": 0.02}, "lowest_empty": {"eV": 3.96, "share_near_the_defect": 0.84}}}, "over_the_lowest_form_eV": {"r²SCAN": 0.05}}, {"form": "D", "F": {"neighbours_A": {"Hf": [2.16, 2.22, 2.33], "O": [2.53, 2.57, 2.6, 2.68]}, "next_atom_beyond_those_A": 2.83, "Voronoi_volume_A3": 14.5, "from_the_nearest_O_site_A": 0.24, "Bader_charge_e": -0.81}, "emptiest_O_site_before_it_was_emptied": {"neighbours_A": {"Hf": [2.04, 2.05, 2.14]}, "next_atom_beyond_those_A": 2.53, "Voronoi_volume_A3": 13.2}, "nearest_atom_to_that_site_now_A": 2.16, "F_to_that_A": 2.62, "levels": {"r²SCAN": {"highest_filled": {"eV": -0.01, "share_near_the_defect": 0.02}, "lowest_empty": {"eV": 3.92, "share_near_the_defect": 0.84}}}, "over_the_lowest_form_eV": {"r²SCAN": 0.27}}, {"form": "E", "F": {"neighbours_A": {"Hf": [2.13, 2.24, 2.36], "O": [2.47, 2.51, 2.65]}, "next_atom_beyond_those_A": 2.81, "Voronoi_volume_A3": 14.7, "from_the_nearest_O_site_A": 0.26, "Bader_charge_e": -0.81}, "emptiest_O_site_before_it_was_emptied": {"neighbours_A": {"Hf": [2.04, 2.05, 2.14]}, "next_atom_beyond_those_A": 2.53, "Voronoi_volume_A3": 13.2}, "nearest_atom_to_that_site_now_A": 2.2, "F_to_that_A": 2.61, "levels": {"r²SCAN": {"highest_filled": {"eV": -0.01, "share_near_the_defect": 0.02}, "lowest_empty": {"eV": 3.85, "share_near_the_defect": 0.87}}}, "over_the_lowest_form_eV": {"r²SCAN": 0.33}}], "main_hops": [{"hop": 1, "between_forms": ["D", "E"], "atoms_that_move_A": [["F", 2.4]], "F_at_the_top": {"neighbours_A": {"Hf": [2.02]}, "next_atom_beyond_those_A": 2.54, "Voronoi_volume_A3": 15.8, "Bader_charge_e": -0.81}, "levels": {"r²SCAN": {"highest_filled": {"eV": -0.01, "share_near_the_defect": 0.02}, "lowest_empty": {"eV": 4.37, "share_near_the_defect": 0.77}}}, "top_over_its_two_ends_eV": {"r²SCAN": [0.55, 0.5]}, "top_over_the_lowest_form_eV": {"r²SCAN": 0.83}}, {"hop": 2, "between_forms": ["one that isn't listed", "one that isn't listed"], "atoms_that_move_A": [["O", 2.48]], "O_at_the_top": {"neighbours_A": {"Hf": [2.05, 2.23]}, "next_atom_beyond_those_A": 2.55, "Voronoi_volume_A3": 15.0, "Bader_charge_e": -1.38}, "levels": {"r²SCAN": {"highest_filled": {"eV": -0.0, "share_near_the_defect": 0.05}, "lowest_empty": {"eV": 4.24, "share_near_the_defect": 0.81}}}, "top_over_the_lowest_form_eV": {"r²SCAN": 0.93}}, {"hop": 3, "between_forms": ["one that isn't listed", "D"], "atoms_that_move_A": [["O", 2.19]], "O_at_the_top": {"neighbours_A": {"Hf": [1.89, 1.93]}, "next_atom_beyond_those_A": 2.42, "Voronoi_volume_A3": 15.5, "Bader_charge_e": -1.29}, "levels": {"r²SCAN": {"highest_filled": {"eV": -0.02, "share_near_the_defect": 0.04}, "lowest_empty": {"eV": 4.71, "share_near_the_defect": 0.13}}}, "top_over_the_lowest_form_eV": {"r²SCAN": 0.95}}, {"hop": 4, "between_forms": ["A", "one that isn't listed"], "atoms_that_move_A": [["O", 2.25]], "O_at_the_top": {"neighbours_A": {"Hf": [1.9, 1.9]}, "next_atom_beyond_those_A": 2.53, "Voronoi_volume_A3": 15.7, "Bader_charge_e": -1.29}, "levels": {"r²SCAN": {"highest_filled": {"eV": -0.0, "share_near_the_defect": 0.2}, "lowest_empty": {"eV": 4.72, "share_near_the_defect": 0.15}}, "HSE06": {"highest_filled": {"eV": -0.0, "share_near_the_defect": 0.1}, "lowest_empty": {"eV": 5.83, "share_near_the_defect": 0.15}}}, "top_over_the_lowest_form_eV": {"r²SCAN": 0.97}}, {"hop": 5, "between_forms": ["A", "E"], "atoms_that_move_A": [["O", 2.42]], "O_at_the_top": {"neighbours_A": {"Hf": [2.05, 2.19]}, "next_atom_beyond_those_A": 2.65, "Voronoi_volume_A3": 15.2, "Bader_charge_e": -1.38}, "levels": {"r²SCAN": {"highest_filled": {"eV": -0.01, "share_near_the_defect": 0.04}, "lowest_empty": {"eV": 4.12, "share_near_the_defect": 0.84}}, "HSE06": {"highest_filled": {"eV": 0.0, "share_near_the_defect": 0.03}, "lowest_empty": {"eV": 5.15, "share_near_the_defect": 0.85}}}, "top_over_its_two_ends_eV": {"r²SCAN": [1.0, 0.67]}, "top_over_the_lowest_form_eV": {"r²SCAN": 1.0}}], "lowest_route_in_any_direction": {"hops_in_a_repeat": 10, "repeat_A": 5.18, "highest_hop": 5, "migration_barrier_eV": {"r²SCAN": 1.0, "HSE06": 1.03, "DD-PBE0": 1.02, "PBEsol": 0.96}}}], "at_the_boundary": [{"defect": "F in place of O, with one O vacancy", "searched": {"PET-MAD": {"starts": 276, "forms": 243, "paths": 208}, "r²SCAN": {"forms": 35, "paths": 19, "further_tops_looked_at": 5}}, "forms": [{"form": "A", "F": {"height_A": 0.37, "neighbours_A": {"Hf": [2.15, 2.28, 2.34], "O": [2.37, 2.6, 2.7, 2.73]}, "next_atom_beyond_those_A": 2.79, "Voronoi_volume_A3": 14.0, "from_the_nearest_O_site_A": 0.46, "Bader_charge_e": -0.81}, "emptiest_O_site_before_it_was_emptied": {"height_A": 1.5, "neighbours_A": {"Hf": [2.02, 2.07, 2.1]}, "next_atom_beyond_those_A": 2.51, "Voronoi_volume_A3": 12.5}, "nearest_atom_to_that_site_now_A": 1.78, "F_to_that_A": 4.75, "host_atoms_well_off_their_sites": 1, "levels": {"r²SCAN": {"highest_filled": {"eV": 0.3, "share_near_the_defect": 0.0}, "lowest_empty": {"eV": 3.79, "share_near_the_defect": 0.77}}, "HSE06": {"highest_filled": {"eV": 0.33, "share_near_the_defect": 0.0}, "lowest_empty": {"eV": 4.8, "share_near_the_defect": 0.77}}}, "over_the_lowest_form_eV": {"r²SCAN": 0.0}}, {"form": "B", "F": {"height_A": 0.33, "neighbours_A": {"Hf": [2.17, 2.25, 2.34], "O": [2.39, 2.52, 2.64, 2.7]}, "next_atom_beyond_those_A": 2.77, "Voronoi_volume_A3": 13.6, "from_the_nearest_O_site_A": 0.35, "Bader_charge_e": -0.82}, "emptiest_O_site_before_it_was_emptied": {"height_A": 1.5, "neighbours_A": {"Hf": [2.02, 2.07, 2.1]}, "next_atom_beyond_those_A": 2.51, "Voronoi_volume_A3": 12.5}, "nearest_atom_to_that_site_now_A": 1.85, "F_to_that_A": 4.52, "levels": {"r²SCAN": {"highest_filled": {"eV": 0.3, "share_near_the_defect": 0.0}, "lowest_empty": {"eV": 3.74, "share_near_the_defect": 0.81}}, "HSE06": {"highest_filled": {"eV": 0.32, "share_near_the_defect": 0.0}, "lowest_empty": {"eV": 4.75, "share_near_the_defect": 0.81}}}, "over_the_lowest_form_eV": {"r²SCAN": 0.02}}, {"form": "C", "F": {"height_A": 0.31, "neighbours_A": {"Hf": [2.19, 2.27, 2.32], "O": [2.4, 2.52, 2.61, 2.66, 2.77, 2.77]}, "next_atom_beyond_those_A": 2.86, "Voronoi_volume_A3": 13.4, "from_the_nearest_O_site_A": 0.28, "Bader_charge_e": -0.82}, "emptiest_O_site_before_it_was_emptied": {"height_A": 1.5, "neighbours_A": {"Hf": [2.02, 2.07, 2.1]}, "next_atom_beyond_those_A": 2.51, "Voronoi_volume_A3": 12.5}, "nearest_atom_to_that_site_now_A": 1.9, "F_to_that_A": 4.45, "levels": {"r²SCAN": {"highest_filled": {"eV": 0.3, "share_near_the_defect": 0.0}, "lowest_empty": {"eV": 3.72, "share_near_the_defect": 0.83}}}, "over_the_lowest_form_eV": {"r²SCAN": 0.05}}, {"form": "D", "F": {"height_A": 1.27, "neighbours_A": {"Hf": [2.15, 2.2]}, "next_atom_beyond_those_A": 2.45, "Voronoi_volume_A3": 14.0, "from_the_nearest_O_site_A": 0.48, "Bader_charge_e": -0.82}, "emptiest_O_site_before_it_was_emptied": {"height_A": 1.5, "neighbours_A": {"Hf": [2.02, 2.07, 2.1]}, "next_atom_beyond_those_A": 2.51, "Voronoi_volume_A3": 12.5}, "nearest_atom_to_that_site_now_A": 1.85, "F_to_that_A": 4.61, "host_atoms_well_off_their_sites": 1, "levels": {"r²SCAN": {"highest_filled": {"eV": 0.28, "share_near_the_defect": 0.0}, "lowest_empty": {"eV": 3.79, "share_near_the_defect": 0.79}}}, "over_the_lowest_form_eV": {"r²SCAN": 0.28}}, {"form": "E", "F": {"height_A": 1.46, "neighbours_A": {"Hf": [2.14, 2.21, 2.3], "O": [2.47, 2.52, 2.58, 2.58, 2.65, 2.79]}, "next_atom_beyond_those_A": 3.22, "Voronoi_volume_A3": 13.4, "from_the_nearest_O_site_A": 0.24, "Bader_charge_e": -0.8}, "emptiest_O_site_before_it_was_emptied": {"height_A": 0.19, "neighbours_A": {"Hf": [2.18, 2.25, 2.27, 2.32], "O": [2.52, 2.57, 2.57, 2.62, 2.74]}, "next_atom_beyond_those_A": 2.96, "Voronoi_volume_A3": 12.8}, "nearest_atom_to_that_site_now_A": 1.88, "F_to_that_A": 3.21, "levels": {"r²SCAN": {"highest_filled": {"eV": 0.26, "share_near_the_defect": 0.0}, "lowest_empty": {"eV": 4.05, "share_near_the_defect": 0.71}}}, "over_the_lowest_form_eV": {"r²SCAN": 0.39}}, {"form": "F", "F": {"height_A": 0.32, "neighbours_A": {"Hf": [2.18, 2.41, 2.47, 2.55], "O": [2.48, 2.52, 2.6, 2.61, 2.65, 2.84, 2.88, 2.97]}, "next_atom_beyond_those_A": 3.67, "Voronoi_volume_A3": 13.3, "from_the_nearest_O_site_A": 0.13, "Bader_charge_e": -0.83}, "emptiest_O_site_before_it_was_emptied": {"height_A": 1.5, "neighbours_A": {"Hf": [2.02, 2.07, 2.1]}, "next_atom_beyond_those_A": 2.51, "Voronoi_volume_A3": 12.5}, "nearest_atom_to_that_site_now_A": 1.85, "F_to_that_A": 3.31, "levels": {"r²SCAN": {"highest_filled": {"eV": 0.29, "share_near_the_defect": 0.0}, "lowest_empty": {"eV": 3.81, "share_near_the_defect": 0.8}}}, "over_the_lowest_form_eV": {"r²SCAN": 0.48}}, {"form": "G", "F": {"height_A": 1.67, "neighbours_A": {"Hf": [2.11, 2.14, 2.17], "O": [2.35, 2.38, 2.48, 2.54, 2.58]}, "next_atom_beyond_those_A": 3.05, "Voronoi_volume_A3": 12.1, "from_the_nearest_O_site_A": 0.36, "Bader_charge_e": -0.8}, "emptiest_O_site_before_it_was_emptied": {"height_A": 0.19, "neighbours_A": {"Hf": [2.18, 2.25, 2.27, 2.32], "O": [2.52, 2.57, 2.57, 2.62, 2.74]}, "next_atom_beyond_those_A": 2.96, "Voronoi_volume_A3": 12.8}, "nearest_atom_to_that_site_now_A": 1.9, "F_to_that_A": 4.39, "levels": {"r²SCAN": {"highest_filled": {"eV": 0.3, "share_near_the_defect": 0.0}, "lowest_empty": {"eV": 4.03, "share_near_the_defect": 0.71}}}, "over_the_lowest_form_eV": {"r²SCAN": 0.5}}], "main_hops": [{"hop": 1, "between_forms": ["one that isn't listed", "one that isn't listed"], "atoms_that_move_A": [["O", 1.94]], "O_at_the_top": {"height_A": 0.66, "neighbours_A": {"Hf": [2.0, 2.07]}, "next_atom_beyond_those_A": 2.62, "Voronoi_volume_A3": 15.0, "Bader_charge_e": -1.38}, "levels": {"r²SCAN": {"highest_filled": {"eV": 0.28, "share_near_the_defect": 0.0}, "lowest_empty": {"eV": 4.14, "share_near_the_defect": 0.73}}}, "top_over_the_lowest_form_eV": {"r²SCAN": 1.18}}, {"hop": 2, "between_forms": ["one that isn't listed", "one that isn't listed"], "atoms_that_move_A": [["O", 2.08]], "O_at_the_top": {"height_A": 0.06, "neighbours_A": {"Hf": [1.94, 1.95]}, "next_atom_beyond_those_A": 2.58, "Voronoi_volume_A3": 15.8, "Bader_charge_e": -1.34}, "levels": {"r²SCAN": {"highest_filled": {"eV": 0.28, "share_near_the_defect": 0.0}, "lowest_empty": {"eV": 4.02, "share_near_the_defect": 0.69}}, "HSE06": {"highest_filled": {"eV": 0.3, "share_near_the_defect": 0.0}, "lowest_empty": {"eV": 5.05, "share_near_the_defect": 0.72}}}, "top_over_the_lowest_form_eV": {"r²SCAN": 1.22}}, {"hop": 3, "between_forms": ["E", "F"], "atoms_that_move_A": [["F", 3.17]], "F_at_the_top": {"height_A": 1.06, "neighbours_A": {"Hf": [2.03]}, "next_atom_beyond_those_A": 2.47, "Voronoi_volume_A3": 15.2, "Bader_charge_e": -0.81}, "levels": {"r²SCAN": {"highest_filled": {"eV": 0.27, "share_near_the_defect": 0.0}, "lowest_empty": {"eV": 3.88, "share_near_the_defect": 0.76}}, "HSE06": {"highest_filled": {"eV": 0.3, "share_near_the_defect": 0.0}, "lowest_empty": {"eV": 4.9, "share_near_the_defect": 0.77}}}, "top_over_its_two_ends_eV": {"r²SCAN": [0.85, 0.76]}, "top_over_the_lowest_form_eV": {"r²SCAN": 1.24}}, {"hop": 4, "between_forms": ["F", "one that isn't listed"], "atoms_that_move_A": [["O", 2.03]], "O_at_the_top": {"height_A": 0.93, "neighbours_A": {"Hf": [2.01]}, "next_atom_beyond_those_A": 2.41, "Voronoi_volume_A3": 15.0, "Bader_charge_e": -1.38}, "levels": {"r²SCAN": {"highest_filled": {"eV": 0.28, "share_near_the_defect": 0.0}, "lowest_empty": {"eV": 4.04, "share_near_the_defect": 0.77}}}, "top_over_the_lowest_form_eV": {"r²SCAN": 1.35}}, {"hop": 5, "between_forms": ["D", "G"], "atoms_that_move_A": [["O", 2.61], ["O", 0.97]], "O_at_the_top": {"height_A": 0.71, "neighbours_A": {"Hf": [2.0, 2.19]}, "next_atom_beyond_those_A": 2.48, "Voronoi_volume_A3": 14.9, "Bader_charge_e": -1.36}, "levels": {"r²SCAN": {"highest_filled": {"eV": 0.26, "share_near_the_defect": 0.0}, "lowest_empty": {"eV": 3.79, "share_near_the_defect": 0.84}}, "HSE06": {"highest_filled": {"eV": 0.28, "share_near_the_defect": 0.0}, "lowest_empty": {"eV": 4.81, "share_near_the_defect": 0.85}}}, "top_over_its_two_ends_eV": {"r²SCAN": [1.14, 0.92]}, "top_over_the_lowest_form_eV": {"r²SCAN": 1.41}}], "lowest_route_along_[010]": {"hops_in_a_repeat": 13, "repeat_A": {"[010]": 5.18, "[-101]": 0.0}, "highest_hop": 5, "migration_barrier_eV": {"r²SCAN": 1.41, "HSE06": 1.46, "DD-PBE0": 1.44, "PBEsol": 1.36}}, "lowest_route_along_[-101]": {"hops_in_a_repeat": 22, "repeat_A": {"[010]": 0.0, "[-101]": 7.94}, "highest_hop": 3, "migration_barrier_eV": {"r²SCAN": 1.24, "HSE06": 1.25, "DD-PBE0": 1.23, "PBEsol": 1.18}}}], "result": {"in the perfect crystal": {"migration_barrier_eV": {"r²SCAN": 1.0, "HSE06": 1.03, "DD-PBE0": 1.02, "PBEsol": 0.96}}, "along [010]": {"migration_barrier_eV": {"r²SCAN": 1.41, "HSE06": 1.46, "DD-PBE0": 1.44, "PBEsol": 1.36}}, "along [-101]": {"migration_barrier_eV": {"r²SCAN": 1.24, "HSE06": 1.25, "DD-PBE0": 1.23, "PBEsol": 1.18}}, "easiest_direction_less_the_perfect_crystal_eV": {"r²SCAN": 0.25, "HSE06": 0.21, "DD-PBE0": 0.21, "PBEsol": 0.23}, "agreement": "The methods agree on the sign. In r²SCAN, HSE06, DD-PBE0 and PBEsol the migration barrier is higher along the boundary. They span 0.04 eV, or 16% of the largest. A charged cell gives no segregation energy, so this doesn't say whether the boundary carries more or less than the crystal. A barrier can be higher only because the defect is bound.", "log10_rates": {"about": "The common logarithm of (kT/h) exp(−E/kT), per second, with that migration barrier as E. The prefactor is assumed, and entropies and correlation are left out, so it may be off by a few powers of ten. It's for a defect that is already there.", "at_400_C": {"easiest direction": {"r²SCAN": 3.9, "HSE06": 3.8, "DD-PBE0": 3.9, "PBEsol": 4.3, "spread": 0.5}, "perfect crystal": {"r²SCAN": 5.7, "HSE06": 5.4, "DD-PBE0": 5.5, "PBEsol": 6.0, "spread": 0.6}}, "at_1000_C": {"easiest direction": {"r²SCAN": 8.5, "HSE06": 8.5, "DD-PBE0": 8.6, "PBEsol": 8.8, "spread": 0.3}, "perfect crystal": {"r²SCAN": 9.5, "HSE06": 9.3, "DD-PBE0": 9.4, "PBEsol": 9.6, "spread": 0.3}}}}, "structures": {"of": "F in place of O, with one O vacancy, at the boundary, relaxed in r²SCAN", "cell_A": [[5.1817, 7.9432, 0.0], [-5.1817, 7.9432, 0.0], [0.0, 0.0, 33.8204]], "boundary_at_z_A": 16.91, "symbols": "Hf Hf Hf Hf Hf Hf Hf Hf Hf Hf Hf Hf O O O O O O O O O O O O O O O O O O O O O O O O Hf Hf Hf Hf Hf Hf Hf Hf Hf Hf Hf Hf Hf Hf Hf Hf Hf Hf Hf Hf Hf Hf Hf Hf Hf Hf Hf Hf Hf Hf Hf Hf Hf Hf Hf Hf Hf Hf Hf Hf Hf Hf Hf Hf Hf Hf Hf Hf Hf Hf Hf Hf Hf Hf Hf Hf Hf Hf Hf Hf Hf Hf Hf Hf Hf Hf Hf Hf O O O O O O O O O O O O O O O O O O O O O O O O O O O O O O O O O O O O O O O O O O O O O O O O O O O O O O O O O O O O O O O O O O O O O O O O O O O O O O O O O O O O O O O O O O O O O O O O O O O O O O O O O O O O O O O O O O O O O O O O O O O O O O O O O O O O O O F", "lowest_form_A": [[2.46, 0.02, 0.13], [4.99, 5.44, 1.63], [0.19, 2.0, 1.74], [0.19, 5.97, 32.08], [4.99, 1.47, 32.19], [2.46, 3.99, 33.69], [2.46, 7.96, 0.13], [4.99, 13.39, 1.63], [0.19, 9.94, 1.74], [0.19, 13.91, 32.08], [4.99, 9.41, 32.19], [2.46, 11.93, 33.69], [1.34, 6.0, 0.19], [4.13, 1.2, 0.31], [3.58, 6.89, 1.5], [1.24, 3.82, 1.57], [3.8, 3.7, 1.83], [1.56, 0.46, 1.91], [1.56, 4.44, 31.91], [3.8, 7.67, 31.99], [1.24, 7.79, 32.25], [3.58, 2.91, 32.32], [4.13, 5.17, 33.51], [1.34, 2.02, 33.63], [1.34, 13.94, 0.19], [4.13, 9.14, 0.31], [3.58, 14.83, 1.5], [1.24, 11.76, 1.57], [3.8, 11.64, 1.83], [1.56, 8.41, 1.91], [1.56, 12.38, 31.91], [3.8, 15.61, 31.99], [1.24, 15.74, 32.25], [3.58, 10.86, 32.32], [4.13, 13.11, 33.51], [1.34, 9.97, 33.63], [2.81, 7.46, 3.35], [2.38, 4.03, 3.44], [4.96, 1.58, 5.01], [0.22, 6.08, 5.12], [2.81, 3.62, 6.7], [2.37, 0.19, 6.8], [4.96, 5.67, 8.38], [0.22, 2.23, 8.48], [2.81, 7.71, 10.05], [2.38, 4.27, 10.16], [4.97, 1.81, 11.72], [0.23, 6.33, 11.82], [2.78, 3.84, 13.42], [2.39, 0.4, 13.54], [4.95, 5.88, 15.09], [0.19, 2.42, 15.27], [2.74, 7.96, 16.76], [2.38, 4.43, 16.9], [0.18, 6.57, 18.59], [4.95, 2.13, 18.65], [2.37, 4.43, 20.29], [2.75, 7.94, 20.43], [0.19, 2.4, 21.92], [4.97, 5.85, 22.07], [2.37, 0.36, 23.64], [2.79, 3.8, 23.76], [0.22, 6.27, 25.36], [4.96, 1.75, 25.44], [2.37, 4.2, 27.02], [2.81, 7.64, 27.12], [0.22, 2.13, 28.7], [4.96, 5.58, 28.81], [2.38, 0.08, 30.39], [2.81, 3.5, 30.47], [2.81, 15.4, 3.35], [2.38, 11.98, 3.44], [4.96, 9.52, 5.01], [0.22, 14.02, 5.12], [2.82, 11.56, 6.69], [2.37, 8.13, 6.8], [4.96, 13.61, 8.38], [0.22, 10.18, 8.47], [2.8, 15.65, 10.05], [2.37, 12.22, 10.14], [4.98, 9.74, 11.74], [0.22, 14.26, 11.84], [2.84, 11.82, 13.36], [2.38, 8.39, 13.51], [5.02, 13.86, 15.08], [0.24, 10.47, 15.15], [2.68, 15.7, 16.84], [2.55, 12.24, 16.84], [0.02, 14.54, 18.61], [4.9, 10.02, 18.6], [2.51, 12.33, 20.36], [2.81, 15.88, 20.36], [0.19, 10.39, 21.97], [5.0, 13.84, 22.1], [2.38, 8.35, 23.67], [2.81, 11.77, 23.8], [0.21, 14.2, 25.34], [4.97, 9.7, 25.43], [2.36, 12.14, 27.04], [2.81, 15.58, 27.12], [0.22, 10.08, 28.7], [4.96, 13.52, 28.81], [2.38, 8.02, 30.39], [2.81, 11.45, 30.48], [4.18, 1.0, 3.14], [1.27, 5.86, 3.16], [3.92, 5.65, 3.66], [0.96, 2.57, 3.69], [3.52, 3.0, 4.81], [1.32, 7.9, 4.84], [3.84, 7.69, 5.33], [1.68, 4.68, 5.37], [4.29, 5.0, 6.5], [1.26, 2.0, 6.54], [3.92, 1.79, 7.02], [0.89, 6.75, 7.06], [3.47, 7.03, 8.18], [1.33, 4.05, 8.22], [3.85, 3.83, 8.72], [1.7, 0.85, 8.75], [4.31, 1.12, 9.86], [1.27, 6.09, 9.91], [3.92, 5.87, 10.41], [0.92, 2.87, 10.44], [3.48, 3.18, 11.56], [1.34, 0.17, 11.62], [3.86, -0.02, 12.1], [1.66, 4.9, 12.12], [4.25, 5.27, 13.27], [1.27, 2.18, 13.33], [3.92, 2.02, 13.79], [0.97, 6.94, 13.77], [3.58, 7.41, 14.95], [1.33, 4.23, 14.98], [3.88, 4.05, 15.45], [1.51, 0.88, 15.58], [1.28, 6.39, 16.55], [3.92, 6.08, 17.06], [0.95, 3.0, 17.18], [1.56, 5.16, 18.59], [3.85, 0.24, 18.48], [1.25, 0.32, 18.58], [3.5, 3.54, 18.56], [0.97, 2.98, 19.99], [3.9, 6.06, 20.1], [1.27, 6.36, 20.63], [4.17, 1.51, 20.55], [1.52, 0.88, 21.63], [3.88, 4.04, 21.72], [1.33, 4.21, 22.2], [3.57, 7.36, 22.23], [0.96, 6.91, 23.41], [3.9, 1.98, 23.39], [1.26, 2.15, 23.87], [4.25, 5.22, 23.9], [1.65, 4.84, 25.07], [3.86, 7.87, 25.08], [1.33, 0.12, 25.58], [3.49, 3.15, 25.62], [0.92, 2.79, 26.75], [3.91, 5.81, 26.78], [1.26, 6.01, 27.28], [4.28, 1.08, 27.3], [1.67, 0.72, 28.45], [3.84, 3.75, 28.47], [1.32, 3.95, 28.97], [3.53, 7.01, 29.0], [0.97, 6.55, 30.13], [3.92, 1.69, 30.15], [1.27, 1.9, 30.65], [4.18, 4.99, 30.68], [4.18, 8.95, 3.14], [1.27, 13.81, 3.16], [3.92, 13.59, 3.66], [0.96, 10.52, 3.69], [3.52, 10.94, 4.81], [1.32, 15.84, 4.84], [3.84, 15.63, 5.33], [1.68, 12.63, 5.36], [4.29, 12.95, 6.5], [1.26, 9.95, 6.53], [3.92, 9.73, 7.02], [0.89, 14.69, 7.06], [3.47, 14.98, 8.18], [1.34, 12.0, 8.21], [3.86, 11.77, 8.71], [1.71, 8.8, 8.74], [4.32, 9.06, 9.87], [1.26, 14.04, 9.9], [3.92, 13.82, 10.39], [0.9, 10.83, 10.42], [3.49, 11.13, 11.53], [1.34, 8.15, 11.58], [3.86, 7.92, 12.1], [1.66, 12.85, 12.09], [4.28, 13.23, 13.21], [1.26, 10.2, 13.26], [3.91, 9.98, 13.76], [0.99, 14.82, 13.83], [3.55, 15.29, 15.01], [1.37, 12.22, 14.95], [3.9, 12.02, 15.37], [1.54, 8.97, 15.48], [1.36, 14.0, 16.98], [3.98, 9.66, 16.67], [3.94, 13.92, 17.12], [0.94, 11.01, 17.18], [3.86, 8.11, 18.58], [1.31, 8.29, 18.59], [3.39, 11.59, 18.62], [0.96, 11.05, 19.97], [3.93, 14.0, 20.04], [1.32, 14.03, 20.23], [4.05, 9.57, 20.52], [1.58, 8.96, 21.7], [3.9, 12.01, 21.77], [1.36, 12.18, 22.22], [3.52, 15.24, 22.2], [0.98, 14.79, 23.37], [3.91, 9.95, 23.41], [1.25, 10.14, 23.91], [4.27, 13.18, 23.96], [1.65, 12.78, 25.09], [3.85, 15.81, 25.08], [1.34, 8.09, 25.61], [3.49, 11.08, 25.64], [0.91, 10.74, 26.77], [3.91, 13.76, 26.79], [1.25, 13.96, 27.28], [4.29, 9.02, 27.3], [1.67, 8.67, 28.46], [3.85, 11.69, 28.48], [1.32, 11.9, 28.98], [3.53, 14.95, 29.0], [0.97, 14.5, 30.13], [3.92, 9.63, 30.15], [1.27, 9.84, 30.65], [4.18, 12.94, 30.68], [4.08, 1.6, 16.55]], "top_of_the_easiest_route_A": [[2.46, 0.02, 0.13], [4.99, 5.44, 1.63], [0.19, 2.0, 1.74], [0.19, 5.97, 32.08], [4.99, 1.47, 32.19], [2.46, 3.99, 33.69], [2.46, 7.96, 0.13], [4.99, 13.39, 1.63], [0.19, 9.94, 1.74], [0.19, 13.91, 32.08], [4.99, 9.41, 32.19], [2.46, 11.93, 33.69], [1.34, 6.0, 0.19], [4.13, 1.2, 0.31], [3.58, 6.89, 1.5], [1.24, 3.82, 1.57], [3.8, 3.7, 1.83], [1.56, 0.46, 1.91], [1.56, 4.44, 31.91], [3.8, 7.67, 31.99], [1.24, 7.79, 32.25], [3.58, 2.91, 32.32], [4.13, 5.17, 33.51], [1.34, 2.02, 33.63], [1.34, 13.94, 0.19], [4.13, 9.14, 0.31], [3.58, 14.83, 1.5], [1.24, 11.76, 1.57], [3.8, 11.64, 1.83], [1.56, 8.41, 1.91], [1.56, 12.38, 31.91], [3.8, 15.61, 31.99], [1.24, 15.74, 32.25], [3.58, 10.86, 32.32], [4.13, 13.11, 33.51], [1.34, 9.97, 33.63], [2.81, 7.47, 3.35], [2.38, 4.04, 3.43], [4.96, 1.58, 5.01], [0.22, 6.09, 5.12], [2.81, 3.63, 6.69], [2.36, 0.2, 6.78], [4.96, 5.68, 8.37], [0.21, 2.25, 8.47], [2.79, 7.72, 10.05], [2.38, 4.29, 10.16], [4.99, 1.84, 11.71], [0.21, 6.32, 11.85], [2.85, 3.9, 13.44], [2.47, 0.4, 13.4], [4.97, 5.96, 15.1], [0.15, 2.64, 15.13], [2.64, 7.73, 16.74], [2.7, 3.89, 17.02], [0.21, 6.44, 18.61], [5.03, 2.0, 18.71], [2.4, 4.48, 20.28], [2.77, 7.97, 20.38], [0.22, 2.41, 22.0], [4.97, 5.9, 22.1], [2.38, 0.36, 23.67], [2.82, 3.8, 23.77], [0.22, 6.24, 25.35], [4.96, 1.74, 25.44], [2.37, 4.18, 27.03], [2.81, 7.62, 27.13], [0.22, 2.12, 28.7], [4.96, 5.56, 28.81], [2.38, 0.07, 30.38], [2.81, 3.5, 30.47], [2.81, 15.41, 3.34], [2.38, 11.98, 3.43], [4.96, 9.53, 5.01], [0.21, 14.03, 5.12], [2.81, 11.58, 6.69], [2.37, 8.14, 6.8], [4.97, 13.62, 8.37], [0.22, 10.2, 8.46], [2.81, 15.67, 10.01], [2.38, 12.25, 10.14], [4.95, 9.76, 11.72], [0.22, 14.3, 11.82], [2.75, 11.81, 13.39], [2.37, 8.38, 13.52], [4.92, 13.91, 15.14], [0.2, 10.4, 15.24], [2.78, 15.81, 16.96], [2.34, 12.34, 16.94], [0.13, 14.5, 18.56], [5.01, 10.06, 18.7], [2.35, 12.42, 20.35], [2.81, 15.84, 20.43], [0.21, 10.36, 21.98], [4.98, 13.77, 22.09], [2.37, 8.29, 23.67], [2.81, 11.72, 23.78], [0.22, 14.19, 25.36], [4.96, 9.67, 25.45], [2.37, 12.13, 27.03], [2.81, 15.56, 27.13], [0.22, 10.07, 28.7], [4.96, 13.51, 28.81], [2.38, 8.01, 30.38], [2.81, 11.44, 30.47], [4.18, 1.01, 3.14], [1.27, 5.87, 3.17], [3.92, 5.65, 3.66], [0.96, 2.58, 3.69], [3.52, 3.01, 4.81], [1.32, 7.91, 4.84], [3.84, 7.7, 5.34], [1.68, 4.7, 5.37], [4.29, 5.01, 6.5], [1.26, 2.02, 6.53], [3.92, 1.8, 7.02], [0.9, 6.76, 7.07], [3.46, 7.05, 8.18], [1.33, 4.06, 8.23], [3.85, 3.84, 8.72], [1.69, 0.88, 8.73], [4.31, 1.15, 9.85], [1.26, 6.1, 9.92], [3.92, 5.89, 10.4], [0.89, 2.92, 10.46], [3.45, 3.18, 11.57], [1.34, 0.24, 11.56], [3.86, -0.03, 12.02], [1.67, 4.94, 12.17], [4.34, 5.25, 13.2], [1.32, 2.15, 13.49], [3.92, 2.0, 13.75], [0.79, 7.08, 13.81], [3.34, 7.16, 14.88], [1.36, 4.34, 15.04], [3.94, 4.08, 15.35], [0.95, 6.73, 16.6], [3.7, 1.83, 16.63], [3.87, 5.94, 17.08], [1.02, 2.64, 17.04], [1.57, 4.97, 18.35], [4.01, 0.15, 18.54], [1.43, 0.24, 18.65], [3.62, 3.49, 18.78], [1.02, 2.98, 20.04], [3.86, 6.15, 19.98], [1.25, 6.25, 20.53], [4.2, 1.45, 20.6], [1.63, 0.96, 21.71], [3.9, 4.06, 21.68], [1.36, 4.21, 22.21], [3.5, 7.26, 22.23], [0.94, 6.86, 23.4], [3.91, 1.98, 23.41], [1.26, 2.17, 23.92], [4.3, 5.17, 23.95], [1.68, 4.84, 25.08], [3.86, 7.84, 25.1], [1.34, 0.12, 25.61], [3.48, 3.11, 25.64], [0.9, 2.8, 26.76], [3.92, 5.79, 26.8], [1.26, 6.0, 27.29], [4.29, 1.06, 27.31], [1.68, 0.73, 28.46], [3.84, 3.73, 28.49], [1.32, 3.94, 28.98], [3.53, 6.99, 29.01], [0.97, 6.55, 30.13], [3.92, 1.68, 30.16], [1.27, 1.9, 30.66], [4.18, 4.99, 30.68], [4.18, 8.95, 3.14], [1.27, 13.81, 3.17], [3.92, 13.59, 3.66], [0.97, 10.52, 3.69], [3.52, 10.95, 4.81], [1.32, 15.85, 4.84], [3.84, 15.64, 5.33], [1.68, 12.64, 5.37], [4.3, 12.95, 6.5], [1.26, 9.96, 6.53], [3.92, 9.74, 7.02], [0.89, 14.71, 7.06], [3.47, 14.99, 8.16], [1.33, 12.02, 8.21], [3.85, 11.78, 8.71], [1.7, 8.82, 8.75], [4.3, 9.09, 9.88], [1.25, 14.07, 9.89], [3.93, 13.83, 10.39], [0.89, 10.88, 10.43], [3.46, 11.14, 11.53], [1.33, 8.14, 11.59], [3.85, 7.94, 12.09], [1.69, 12.91, 12.1], [4.23, 13.22, 13.27], [1.24, 10.19, 13.28], [3.91, 10.01, 13.71], [0.95, 14.98, 13.8], [3.42, 15.43, 15.02], [1.33, 12.2, 15.0], [1.85, 9.14, 15.51], [1.24, 14.38, 16.58], [3.87, 11.96, 15.46], [3.79, 13.96, 17.12], [0.88, 10.87, 17.17], [1.44, 12.99, 18.6], [3.96, 8.3, 18.25], [1.41, 8.18, 18.69], [3.55, 11.39, 18.4], [1.1, 10.83, 20.04], [3.88, 13.94, 20.04], [1.25, 14.26, 20.63], [4.22, 9.38, 20.54], [1.6, 8.88, 21.72], [3.88, 11.94, 21.71], [1.35, 12.17, 22.22], [3.52, 15.18, 22.26], [0.93, 14.84, 23.42], [3.92, 9.89, 23.42], [1.26, 10.1, 23.91], [4.3, 13.09, 23.95], [1.68, 12.79, 25.08], [3.86, 15.79, 25.1], [1.33, 8.06, 25.6], [3.47, 11.04, 25.64], [0.9, 10.74, 26.76], [3.92, 13.73, 26.8], [1.26, 13.95, 27.29], [4.29, 9.0, 27.32], [1.68, 8.67, 28.46], [3.84, 11.68, 28.48], [1.32, 11.89, 28.98], [3.53, 14.94, 29.01], [0.97, 14.49, 30.13], [3.92, 9.63, 30.16], [1.27, 9.84, 30.66], [4.18, 12.93, 30.68], [-0.04, 0.76, 15.85]]}, "run_times": ["search for forms and paths on the learned potential PET-MAD (239 atoms): 7,991 s on 16 vCPUs (AMD EPYC).", "r²SCAN relaxations of forms, paths and saddles in the DFT code, 48 runs (239 atoms): 23 to 270 s each on one H100.", "search for forms and paths on the learned potential PET-MAD, 10 runs (239 atoms): 5 to 7,317 s each on 8 vCPUs (AMD EPYC, Intel Xeon).", "r²SCAN single point, with a search for lower electronic states, in the DFT code, 12 runs (239 atoms): 29 to 39 s each on one H100.", "HSE06 stresses of the perfect crystal, for its lattice, in the DFT code (12 atoms): 42 s on 16 vCPUs (AMD EPYC).", "HSE06 single point, with a search for lower electronic states, in the DFT code, 10 runs (239 to 240 atoms): 75 to 87 s each on one H100.", "r²SCAN electronic permittivity of the perfect crystal (12 atoms): 29 s on 16 vCPUs (AMD EPYC).", "DD-PBE0 stresses of the perfect crystal, for its lattice, in the DFT code (12 atoms): 34 s on 16 vCPUs (AMD EPYC).", "DD-PBE0 single point, with a search for lower electronic states, in the DFT code, 9 runs (239 atoms): 89 to 101 s each on one H100.", "PBEsol stresses of the perfect crystal, for its lattice, in the DFT code (12 atoms): 10 s on 16 vCPUs (AMD EPYC).", "PBEsol single point, with a search for lower electronic states, in the DFT code, 10 runs (239 to 240 atoms): 16 to 24 s each on one H100.", "r²SCAN single point, with a search for lower electronic states, in the DFT code, 12 runs (239 to 240 atoms): 547 to 835 s each on 32 vCPUs (AMD EPYC 9755, Intel Xeon 6975P-C).", "DD-PBE0 single point, with a search for lower electronic states, in the DFT code, 2 runs (240 atoms): 86 to 99 s each on one H200.", "r²SCAN band edges of the perfect crystal (12 atoms): 4 s on 16 vCPUs (AMD EPYC).", "HSE06 band edges of the perfect crystal (12 atoms): 14 s on 16 vCPUs (AMD EPYC).", "DD-PBE0 band edges of the perfect crystal (12 atoms): 16 s on 16 vCPUs (AMD EPYC).", "PBEsol band edges of the perfect crystal (12 atoms): 4 s on 16 vCPUs (AMD EPYC).", "r²SCAN relaxations of forms, paths and saddles in the DFT code, 30 runs (239 atoms): 131 to 2,693 s each on 16 vCPUs (AMD EPYC 9755, Intel Xeon 6975P-C, Intel Xeon Platinum 8375C, Intel Xeon Platinum 8488C).", "HSE06 single point, with a search for lower electronic states, in the DFT code (240 atoms): 86 s on one H200.", "PBEsol single point, with a search for lower electronic states, in the DFT code (240 atoms): 21 s on one H200."]}